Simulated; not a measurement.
{"formula": "La3NiPt", "space_group": "P2_1/m", "property": "plasma frequency and Fermi velocity", "method": {"name": "r²SCAN", "program": "The DFT code and BoltzTraP2 26.3.1", "known_error": "In our tests on 28 metals, its plasma frequencies missed the measured ones by 13% in the median and were mostly too high, most of all in the magnets Fe and FeSn, at 1.7 and 2.6 times the measured."}, "notes": ["BoltzTraP2 interpolated the bands from 4248 irreducible k-points. The sums over the Fermi surface are at 300 K, without spin–orbit coupling. The plasma frequency is Drude's, unscreened. All electrons are taken to have one mean free path λ, which isn't calculated. Correlations that make electrons heavier are left out.", "These are the figures of the magnetic order that is given, and can change much with that order."], "caution": "The crystal's structure or ground state is in some doubt; see the notes after the results.", "structure": {"cell": {"a": 8.457, "b": 4.008, "c": 8.404, "beta": 107.92}, "sites": [["La", "2e", 0.0674, 0.25, 0.2485], ["La", "2e", 0.3192, 0.25, 0.9764], ["La", "2e", 0.6444, 0.25, 0.3951], ["Ni", "2e", 0.0692, 0.25, 0.5759], ["Pt", "2e", 0.6439, 0.25, 0.7527]], "relaxed_in": "r²SCAN", "starting_structure": "a calculated one from the Alexandria database"}, "values": {"plasma_frequency_eV": 2.3, "rms_fermi_velocity_1e5_m_per_s": 2.71, "resistivity_times_mean_free_path_1e-16_ohm_m2": 27.4, "lowest_plasma_frequency_eV": 1.88, "highest_plasma_frequency_eV": 2.82, "resistivity_times_mean_free_path_along_best_axis_1e-16_ohm_m2": 19.3, "resistivity_times_mean_free_path_along_worst_axis_1e-16_ohm_m2": 37.5, "spin_polarisation_of_current_percent": 7}, "ground_state": {"method": "r²SCAN", "program": "dft", "energy_above_hull_meV_per_atom": 35, "magnetic_order": "ferromagnetic", "kind_of_order_is_decided_in_this_method": false}, "notes_on_the_results": {"notes": ["The plasma frequency is 2.82 eV along b, 2.08 at 13° from [10−1] and 1.88 at 13° from [101], with a root mean square of 2.30.", "The resistivity times λ is 19.3 × 10⁻¹⁶ Ω m² along b, 32.3 at 15° from c and 37.5 at 15° from the normal to the bc plane, with a harmonic mean of 27.4.", "The mean plasma frequency is 1.68 eV for the majority spin and 1.57 eV for the minority spin, which add in squares. In these sums the two spins have 0.44 and 0.31 states per eV and atom, with root-mean-square velocities of 2.59 and 2.86 × 10⁵ m/s. With one relaxation time, the current's spin polarisation is 7%, in favour of the majority spin.", "The remaining notes are on the crystal's structure and ground state.", "The magnetic order is undecided, since the lowest states are too close to rank with confidence. DFT often gives a metal weak moments that the real one lacks, so this one's may not be real."]}, "run_times": {"this_property": ["r²SCAN single point with band energies, 18 runs (10 atoms, 300 k-points, spin-polarised): from 51 s (bands at 88 k-points) to 1.7 min (bands at 531 k-points) on 16 vCPUs (AMD EPYC), summing to 25 min.", "BoltzTraP2, band interpolation and Boltzmann transport, 4 runs (10 atoms): from 4 s (17 bands, 88 irreducible k-points) to 14 s (18 bands, 1,530 irreducible k-points) on 4 vCPUs (AMD EPYC), summing to 29 s.", "BoltzTraP2, band interpolation and Boltzmann transport (10 atoms, 18 bands, 4,248 irreducible k-points): 54 s on 32 vCPUs (AMD EPYC).", "Together these used 7.1 vCPU-hours."]}}